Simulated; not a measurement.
{"formula": "Zr5ZnSb3", "space_group": "P6_3/mcm", "property": "electron–phonon coupling and superconductivity", "method": {"name": "Harmonic phonons and their coupling to the electrons by linear response in PBEsol, with spin–orbit coupling, and then the isotropic Eliashberg equations, with an assumed μ* of 0.13, the conventional value (arXiv:cond-mat/9604124), which we take at the phonons' root mean square energy", "program": "dft", "known_error": "In our tests on 11 heavy superconductors it gave 0.4 to 3.4 times the measured transition temperatures, and typically 0.8 times."}, "notes": ["The mesh of phonons stands for a supercell 12 Å wide. The electrons' smearing of 0.4 eV, with which the phonons were calculated, can hide a weak charge-density wave. For the sums over the Fermi surface, the phonons and their coupling were interpolated onto a much denser mesh.", "A transition temperature of zero means that none was found down to 0.1 K.", "It's in PBEsol since we don't run r²SCAN's linear response with spin–orbit coupling."], "caution": "Some of these results are doubtful; see the notes after them.", "values": {"electron_phonon_coupling_lambda": 0.27, "lambda_by_the_element_that_moves": {"Zr": 0.15, "Zn": 0.02, "Sb": 0.1}, "three_lowest_branches_share_of_lambda_percent": 7, "most_strongly_coupled_share_of_the_zone_that_gives_half_of_lambda_percent": 43, "superconducting_temperature_K": 0.0, "superconducting_temperature_at_other_mu_star_K": {"0.10": 0, "0.16": 0}, "superconducting_temperature_anisotropic_K": 0.0, "sommerfeld_coefficient_with_phonon_enhancement_mJ_per_K2_per_mol_of_formula_units": 13, "states_of_both_spins_at_fermi_level_per_eV_per_atom": 0.47, "plasma_energy_eV": 2.5, "root_mean_square_fermi_speed_1e6_m_per_s": 0.31, "coupling_weighted_logarithmic_mean_phonon_energy_meV": 17, "coupling_weighted_root_mean_square_phonon_energy_meV": 19, "lambda_times_mean_square_phonon_energy_meV2": 96, "phonon_energy_below_which_half_of_lambda_lies_meV": 18, "highest_phonon_energy_meV": 33}, "structure": {"cell": {"a": 8.635, "c": 5.847}, "sites": [["Zr", "4d", "1/3", "2/3", 0], ["Zr", "6g", 0.2677, 0, 0.25], ["Zn", "2b", 0, 0, 0], ["Sb", "6g", 0.6148, 0, 0.25]], "relaxed_in": "r²SCAN", "starting_structure": "a calculated one from the Materials Project"}, "ground_state": {"method": "r²SCAN", "program": "dft", "energy_above_hull_meV_per_atom": 0, "magnetic_order": "none"}, "notes_on_the_results": {"notes": ["The values aren't for the structure given, but for the one to which it relaxes again in PBEsol without spin–orbit coupling, where its volume is 3.0% smaller.", "With an eighth of the points on the mesh for the Fermi surface, λ comes out 2% higher. The full mesh's density of states is within 3% of the converged one. The phonons' own mesh wasn't refined."]}, "run_times": {"this_property": ["PBEsol single point, 2 runs (18 atoms): 9 s (36 k-points) and 17 s (324 k-points) on 4 vCPUs (Intel Xeon).", "PBEsol relaxation (18 atoms, 175 k-points, 6 steps): 18 s on 16 vCPUs (Intel Xeon).", "PBEsol+SOC DFPT electron–phonon coupling with its ground state, Boltzmann resistivity and Eliashberg equations (18 atoms, 6×6×6 k-mesh, 2×2×2 q-mesh, 14×14×14 fine k- and q-mesh): 1.9 h on 60 vCPUs (Intel Xeon).", "Together these used 113 vCPU-hours."]}}